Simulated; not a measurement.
{"formula": "BaInGaF6", "space_group": "P3m1", "property": "point defect", "of": {"defect": "Si on Ga's site"}, "method": {"name": "r²SCAN supercell at one k-point, searched from several starting structures in PBEsol, relaxed in VASP, given its energies by single points in our DFT code, corrected for its size, and set against HSE06's band edges", "program": "VASP 6.6.1 for the supercells' structures, with our DFT code for their energies, our DFT code for the band edges and the permittivity, and pydefect 0.10.1 for the correction", "known_error": "Twenty donors' levels were 0.15 eV from measured ones on average, but the seven deeper than 0.1 eV were 0.4 off and the worst 1.4; formation energies were 0.5 eV off for Schottky and Frenkel pairs, nearly all in halides, and a like calculation of neutral oxygen vacancies was 0.8 eV off. All those tests but the oxygen vacancies' had VASP's energies for the supercells, and not our DFT code's. The cells weren't relaxed again in our DFT code, which would usually change the energies only slightly. A capture's relaxation and emission peak are more sensitive to that."}, "notes": ["Charges from +1 to −1 were calculated, in a supercell of 54 atoms whose images lie 9.9 Å apart. There, at one mean-value k-point, away from Γ, VASP relaxed eleven defect structures with PBEsol, and then, with r²SCAN, the best at each charge that the defect held. A relaxation stops, often at its first step in the second functional, once it is predicted to gain under 4 meV more in the first or 8 meV in the second, and that gain is counted. One that runs out of steps may have up to 50 meV left. The size correction (after Kumagai and Oba) uses a static permittivity of 19 to 29 by axis.", "The remaining notes are on the crystal's structure and ground state.", "The gap of a halide in r²SCAN is typically 25 to 35% too narrow, by our tests."], "caution": "Some of these results are doubtful; see the notes after them.", "values": {"host_band_gap_eV": 4.81, "stable_charges": [1, 0, -1], "transition_levels": [{"charges": "+1/0", "above_valence_band_eV": 3.92, "below_conduction_band_eV": 0.9}, {"charges": "0/-1", "above_valence_band_eV": 3.98, "below_conduction_band_eV": 0.84}], "formation_energy_with_fermi_level_at_valence_band_top_eV": {"+1": -1.36, "0": 2.56, "-1": 6.53}, "formation_energy_with_fermi_level_in_mid_gap_eV": 1.05, "growth_for_these_energies": {"favours_the_defect": "most", "chemical_potentials_from_elements_at_0_K_eV": {"Si": -2.67, "Ga": -0.39}, "in_equilibrium_with": ["the phases into which the crystal would decompose, in its place", "elemental In", "solid InF₂ from Alexandria", "solid BaGaF₅ from the Materials Project", "solid BaSiF₆ from the Materials Project"]}, "unpaired_electrons": {"+1": 0, "0": 1, "-1": 0}, "capture_of_a_carrier": {"charge_before": 0, "captures": "hole", "zero_phonon_line_eV": 3.92, "relaxation_energy_eV": null, "mean_phonon_energy_meV": null, "huang_rhys_factor": null, "classical_barrier_to_nonradiative_capture_eV": null, "emission_peak_if_radiative_eV": null, "emission_width_at_300_K_eV": null}}, "structure": {"cell": {"a": 5.736, "c": 4.709}, "sites": [["Ba", "1a", 0, 0, 0], ["In", "1b", "1/3", "2/3", 0.4682], ["Ga", "1c", "2/3", "1/3", 0.6732], ["F", "3d", 0.5093, 0.4907, 0.9032], ["F", "3d", 0.8302, 0.1698, 0.4653]], "relaxed_in": "r²SCAN", "starting_structure": "a calculated one from the Alexandria database"}, "ground_state": {"method": "r²SCAN", "program": "our DFT code", "energy_above_hull_meV_per_atom": 43, "magnetic_order": "none"}, "notes_on_the_results": {"notes": ["Aligned by the mean electrostatic potential, HSE06's valence-band top lies 0.38 eV below r²SCAN's, and its conduction-band bottom 0.28 eV above r²SCAN's, whose gap is 4.15 eV with the supercell's settings. Unless it is said below, a deep level stays put while those edges move, so its depth changes by that edge's shift.", "The formation energies and levels are from single points in our DFT code with r²SCAN, at the same k-point, on the structures that VASP relaxed: the perfect cell's and the defect's at charges of +1, 0 and −1. The elements' energies are our DFT code's too, as the chemical potentials are. The structures, the spins, the orbitals that decide which states count and the relaxation that follows a capture are VASP's. So are r²SCAN's own gap and band edges above, and the energy by which the perfect crystal traps a carrier, which therefore compares only roughly with the energies here.", "At a charge of +1, it has 6 F at 1.70 Å, where Ga had 6 F at 1.90 Å. At a charge of 0, with one unpaired electron and 55% of the atoms' spin on one Ga, it has 6 F at 1.70 Å, where Ga had 6 F at 1.90 Å. At a charge of −1, it has 3 F at 1.70 to 1.74 Å, where Ga had 6 F at 1.90 Å (of which 3 F are now 2.34 to 2.75 Å away), and 2 F atoms have moved 0.7 to 0.9 Å away from the defect's site.", "These energies put the crystal 43 meV per atom above its competing phases of other formulas, so it is taken as level with them, which narrows the chemical potentials' range or fixes them.", "At a charge of 0 the defect can capture a hole from the valence-band top, which frees 3.92 eV. The energy that the atoms then give to phonons is too sensitive to the small forces that were left on the initial structure, so it isn't given, and nor is what follows from it. Any error in HSE06's gap passes into these energies. The hole is taken from its band's edge, though by this method it first traps itself in this crystal, by 1.40 eV, which would lower the zero-phonon line by as much.", "F₂ is taken as no richer than at 1000 K and 1 bar, and all else is at 0 K. With the Fermi level less than 1.36 eV above the valence-band top its energy is below zero, so it would form until it had pushed the Fermi level back.", "By this method, the last electron at a charge of −1 is bound hardly more deeply, if at all, than one that traps itself in the perfect crystal, which gains 1.30 eV with its self-interaction avoided. So it may belong or pass to the host, and that charge may not be stable. The charge 0 is stable by only 0.03 eV, which is within this method's error, so it may not be stable at all. Only the nearest neighbours are listed, so longer bonds may be left out. HSE06 often makes so wide a gap too narrow, by a few tenths of an eV or, in the widest, by over 2 eV, so levels may lie further from one edge or both than is given, and one just inside the true gap may be missed. The edges' error also passes into the formation energies of charged states, and of those with a shallow or localised carrier."]}, "run_times": {"this_property": ["Our DFT code, r²SCAN single point (9 atoms, 80 k-points): 8 s on 4 vCPUs (Intel Xeon).", "Our DFT code, HSE06 single point (9 atoms, 48 k-points): 15 s on 16 vCPUs (Intel Xeon).", "Our DFT code, r²SCAN single point with band energies (9 atoms, 150 k-points, bands at 4 k-points): 9 s on 4 vCPUs (Intel Xeon).", "Our DFT code, r²SCAN DFPT Γ-point phonons, permittivity and Born charges with their ground state (9 atoms, 80 k-points, further k-points of its own for the field's response): 34 s on 16 vCPUs (Intel Xeon).", "pydefect, finite-size charge corrections, 12 runs: 2 to 3 s each on 4 vCPUs, summing to 26 s.", "Our DFT code, r²SCAN single point, 4 runs (54 atoms, 1 k-point): from 15 s (charged cell) to 34 s (spin-polarised) on 4 vCPUs (Intel Xeon), summing to 97 s.", "Its runs, timed or not, include those on the perfect crystal, and any on an element, but not those behind its hull of competing phases."]}}